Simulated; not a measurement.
{"formula": "CuAuF4", "space_group": "P-1", "property": "Mössbauer parameters", "of": {"nucleus": "197Au"}, "method": {"name": "r²SCAN", "program": "dft", "known_error": "Those of linear gold(I) were 11 to 38% too small, and those of square-planar gold(III) up to 1.9 mm/s off, most of all where the measured one is near zero. These runs use the DFT code's usual PAW data, as the ground state did."}, "notes": ["The hyperfine field rests on the calculated magnetic order, leaves out its orbital and dipolar parts, which can be as large, and isn't given as a value. It has hardly been tested at this nucleus, and may be several times off.", "Spin–orbit coupling is left out, which can move the gradients at and beside Au. In our tests it moved some heavy elements' by next to nothing, and Bi's in Bi₂Se₃ by over half.", "The gradients are those of the magnetic state, whose order, uneven filling of the orbitals or slight distortion can give a site a gradient or an asymmetry that the structure's symmetry forbids.", "Where the asymmetry is near 1, the signs and Vzz's axis say little.", "The line was fitted to shifts from −1.47 to +2.45 mm/s, so one outside that range may be further off.", "The remaining notes are on the crystal's structure and ground state.", "r²SCAN can choose the wrong magnetic order, or give one to a crystal that really has none."], "caution": "The crystal's structure or ground state is in some doubt; see the notes after the results.", "structure": {"cell": {"a": 5.341, "b": 5.579, "c": 6.083, "alpha": 69.4, "beta": 81.3, "gamma": 87.87}, "sites": [["Cu", "1a", 0, 0, 0], ["Cu", "1e", 0.5, 0.5, 0], ["Au", "2i", 0.2351, 0.6216, 0.5415], ["F", "2i", 0.1774, 0.9488, 0.2601], ["F", "2i", 0.2434, 0.2724, 0.825], ["F", "2i", 0.2687, 0.4474, 0.2771], ["F", "2i", 0.2753, 0.7527, 0.8265]], "relaxed_in": "r²SCAN", "starting_structure": "a calculated one from the Alexandria database"}, "values": {"sites": {"Au": {"isomer_shift_mm_per_s": null, "quadrupole_splitting_mm_per_s": 1.07, "Vzz_1e21_V_per_m2": 9.12, "asymmetry": 0.83, "Vzz_axis": "at 60° to its shortest bond (to F)", "contact_hyperfine_field_T": null}}}, "ground_state": {"method": "r²SCAN", "program": "dft", "energy_above_hull_meV_per_atom": 101, "magnetic_order": "antiferromagnetic"}, "notes_on_the_results": {"notes": ["The parameters are for atoms at rest. Velocities are for the γ ray of 77.3 keV. The splitting has the sign of eQVzz, for the ground level's tabulated quadrupole moment Q of +547 mb (Stone, IAEA, INDC(NDS)-0833, 2021).", "At Au the isomer shift comes out as −4.53 mm/s.", "At Au the calculation gives a contact hyperfine field of size 153.0 T.", "By Löwdin's projections in the DFT code, Au's d orbitals hold 9.23 electrons, and dxy + dx²−y² − (dxz + dyz)/2 − dz² is +0.21, with z along the axis of Vzz. These counts move charge from anions to cations, so they compare only between sites with like neighbours, and to about 0.03 electron. A positive imbalance makes Vzz more positive, but uneven p orbitals, which aren't counted, often outweigh it.", "The isomer shift is against a source in Pt, from the density at the nucleus by a straight line that is fitted to the measured shifts of 12 sites. It misses those by nearly a fifth of their range, so the shift isn't given as a value.", "The remaining notes are on the crystal's structure and ground state.", "The crystal's relaxation began in space group C2/c with 12 atoms in the primitive cell, and didn't keep that symmetry.", "Without a U, the gap in r²SCAN of a compound with moments on an open d shell can be several times too narrow."]}, "run_times": {"this_property": ["r²SCAN single point with electric field gradients (24 atoms, 128 k-points, spin-polarised): 43 s on 16 vCPUs (Intel Xeon).", "r²SCAN single point (24 atoms, 128 k-points, spin-polarised): 78 s on 16 vCPUs (AMD EPYC).", "Together these used 32 vCPU-minutes."]}}